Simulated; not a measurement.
{"formula": "La3Rh2CuIn3", "space_group": "P-62m", "property": "orbital make-up of the electronic states", "method": {"name": "r²SCAN, with Löwdin's projections of the states", "program": "our DFT code", "known_error": "In our tests on 61 crystals, our DFT code and VASP agreed within 0.05 eV on a centre and 1 point on a share nine times in ten, but another choice of orbitals often changes a share by 10 to 60% of itself, and typically moves a centre by 0.1 eV, or by 0.3 for an early metal's d and 0.7 for a metal's p."}, "notes": ["Our DFT code projects the states on free atoms' orbitals, made orthogonal by Löwdin's method, and our own script averages over energy, so counts and shares are approximate.", "A shell's centre is the mean energy of the middle 80% of its filled states, over all its element's atoms, and its marks are the means around their 10% and 90% points. Its count includes its share of the bonds, so a formally empty shell has one too.", "Energies are from the Fermi level, and states are counted down to −12 eV, or −17 for La 5d, In 5s and In 5p. A shell may have gaps between its marks, so its centre is a mean and needn't be a level. Weight in a distant band can pull a mark far out, and the centre too.", "Densities of states are of both spins, and are converged to about 5%, except beside narrow peaks and in dips. Those at the Fermi level are averaged over about 0.1 eV, so beside a steep edge they take in its tail.", "The rest of the states lies in shells that aren't named, such as most elements' outer s, or in no orbital, as between the atoms. Most metals' empty p shells aren't projected on, so their neighbours' counts and shares take in part of that weight.", "The d shell of La is wide enough to take in part of the neighbours' states, so its weight in the filled states and at the Fermi level can be too high.", "The f shell of La is empty in the free atom, so its count is mixed in from other states, and its weight in the filled states and at the Fermi level depends much on the projection.", "These states are calculated without spin–orbit coupling, which would split In 5p."], "structure": {"cell": {"a": 7.586, "c": 4.178}, "sites": [["La", "3f", 0.4193, 0, 0], ["Rh", "2d", "1/3", "2/3", 0.5], ["Cu", "1a", 0, 0, 0], ["In", "3g", 0.7593, 0, 0.5]], "relaxed_in": "r²SCAN", "starting_structure": "a calculated one from the Open Quantum Materials Database"}, "values": {"filled_shells": {"La 5d": {"electrons_per_atom": 2.2, "centre_eV": -2.22, "lower_mark_eV": -5.2, "upper_mark_eV": -0.4}, "La 4f": {"electrons_per_atom": 0.2, "centre_eV": -1.52, "lower_mark_eV": -3.2, "upper_mark_eV": -0.2}, "Rh 4d": {"electrons_per_atom": 8.4, "centre_eV": -2.11, "lower_mark_eV": -2.9, "upper_mark_eV": -1.1}, "Cu 3d": {"electrons_per_atom": 9.7, "centre_eV": -3.18, "lower_mark_eV": -3.6, "upper_mark_eV": -2.6}, "In 5s": {"electrons_per_atom": 1.2, "centre_eV": -5.61, "lower_mark_eV": -7.7, "upper_mark_eV": -1.9}, "In 5p": {"electrons_per_atom": 2.1, "centre_eV": -2.29, "lower_mark_eV": -5.7, "upper_mark_eV": -0.3}}, "states_at_the_fermi_level_per_eV_per_atom": 0.64, "mean_states_per_eV_per_atom_in_ranges_from_the_fermi_level": {"−1.5 to 0 eV": 0.66, "−0.3 to 0 eV": 0.57, "0 to 0.3 eV": 0.71, "0 to 1.5 eV": 0.55}, "shares_at_the_fermi_level_percent": {"La 5d": 35, "In 5p": 34, "Rh 4d": 14, "La 4f": 5, "In 5s": 2, "Cu 3d": 2, "the rest": 9}, "states_at_the_fermi_level_per_eV_per_atom_of_its_element": {"La 5d": 0.67, "La 4f": 0.099, "Rh 4d": 0.39, "Cu 3d": 0.099, "In 5s": 0.036, "In 5p": 0.65}}, "ground_state": {"method": "r²SCAN", "program": "our DFT code", "energy_above_hull_meV_per_atom": 0, "magnetic_order": "none"}, "notes_on_the_results": {"notes": ["Within 1.5 eV of the Fermi level the density of states, per eV and atom and averaged over about 0.1 eV, is highest (0.98) at −1.35 eV. Within 1.5 eV of the Fermi level it is lowest (0.29) at +0.85 eV."]}, "run_times": {"this_property": ["Our DFT code, r²SCAN single point with density of states (9 atoms, 324 k-points, 1,600-point k-mesh for the density of states): 31 s on 16 vCPUs (AMD EPYC)."]}}